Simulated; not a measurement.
{"formula": "BiSc(BO3)2", "space_group": "R-3", "property": "large polarons", "method": {"name": "r²SCAN, by Fröhlich's model and Feynman's solution of it, from the band masses, the Born charges and the vibrations at Γ", "program": "dft", "known_error": "In our tests on six simple semiconductors and halides, the electrons' coupling lay within 20% of the value that follows from measurements in five (listed by Devreese, arXiv:cond-mat/0004497) and was half of it in CuCl (whose measured phonon we took from memory), and holes, edges of d or f bands and compounds of Pb, Bi or Po weren't tested."}, "notes": ["Spin–orbit coupling is left out. Where an edge is made of the levels of Bi, other than s levels, it can change that carrier's mass severalfold, and the other values change with the mass.", "Masses are in electron masses, at the polar phonons' energy from each band edge, and α is the Fröhlich coupling. The model leaves out short-range forces, which can trap a carrier whatever its α.", "Here k is in the reciprocal vectors of the cell that is given.", "The remaining notes are on the crystal's structure and ground state.", "With spin–orbit coupling a gap in r²SCAN is usually too narrow, so it needn't be nearer the real one than the gap without."], "caution": "Some of these results are doubtful; see the notes after them.", "structure": {"cell": {"a": 4.949, "c": 16.133}, "sites": [["Bi", "3a", 0, 0, 0], ["Sc", "3b", 0, 0, 0.5], ["B", "6c", 0, 0, 0.2438], ["O", "18f", 0.0341, 0.2937, 0.2448]], "relaxed_in": "r²SCAN", "starting_structure": "a calculated one, made by putting other elements into a structure from the Materials Project or the Crystallography Open Database and relaxing it with the learned potential PET-OMat"}, "values": {"electron_frohlich_coupling": 3.22, "electron_polaron_binding_meV": 213, "electron_polaron_mass_m_e": 2.4, "hole_frohlich_coupling": 4.18, "hole_polaron_binding_meV": 279, "hole_polaron_mass_m_e": 5.6, "mean_longitudinal_polar_phonon_meV": 63}, "ground_state": {"method": "r²SCAN", "program": "dft", "energy_above_hull_meV_per_atom": 0, "magnetic_order": "none"}, "notes_on_the_results": {"notes": ["ε∞ is 4.13 and ε₀ is 20.0, and 1/ε∞ − 1/ε₀, as a mean over directions, is 0.192. The longitudinal polar modes that screen most lie between 23 and 166 meV. One mean stands for them only roughly.", "Electrons, at the zone-boundary point k = (0.5, 0, 0.5): the conductivity mass is 1.1, and α uses ⟨√m⟩² = 1.2. Summed over the polar modes, α is 3.22, and with a mean phonon of 63 meV the length √(ħ/2mω) is 7.1 Å. The polaron is bound by 213 meV, and its mass is 2.4. With the band's anisotropy, the coupling is taken to add to the polaron's mass as α = 3.59 would in a round band. By direction and band, the masses run from about 0.66 to 2.6 or more, so one mass stands for them only roughly.", "Holes, at a point near k = (0.17, 0.13, 0.51): the conductivity mass is 1.8, and α uses ⟨√m⟩² = 2.0. Summed over the polar modes, α is 4.18, and with a mean phonon of 63 meV the length √(ħ/2mω) is 5.6 Å. The polaron is bound by 279 meV, and its mass is 5.6. So heavy a carrier, with so short a length, may really be a small polaron, which this model doesn't describe.", "The remaining notes are on the crystal's structure and ground state.", "Without spin–orbit coupling, a wide gap in r²SCAN of an oxide of Bi is typically within about 10% of the measured edge of absorption."]}, "run_times": {"this_property": ["r²SCAN DFPT Γ-point phonons, permittivity and Born charges with their ground state (10 atoms, 98 k-points, further k-points of its own for the field's response): 19 s on 16 vCPUs (AMD EPYC).", "r²SCAN single point with band energies, 2 runs (10 atoms, 98 k-points): 6 s (bands at 189 k-points) and 8 s (bands at 393 k-points) on 16 vCPUs (AMD EPYC).", "r²SCAN single point with band energies (10 atoms, 98 k-points, bands at 1 k-point): 6 s on 4 vCPUs (AMD EPYC).", "Together these used 9.2 vCPU-minutes."]}}